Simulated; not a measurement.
{"property": "capture of carriers at a defect's level", "host": "crystalline InGaZnO₄, with Ga and Zn ordered in rows", "formula": "InGaZnO4", "space_group": "P2/m", "defect": "P on a site of O", "symbol": "P_O", "level": "(+2/+1)", "lies_on": "site 3 of O's 4 kinds (2 Ga and 2 Zn at a mean 2.03 Å in the crystal)", "series": ["Capture at the levels of P_O in crystalline InGaZnO₄, with Ga and Zn ordered in rows", "Capture at the (+2/+1) level of P_O in crystalline InGaZnO₄, with Ga and Zn ordered in rows, alone and with a neighbouring defect", "Capture at the (+2/+1) level of defects on a site of O in crystalline InGaZnO₄, with Ga and Zn ordered in rows", "Capture at the (+2/+1) level of P on an anion's site, in several hosts"], "method": "Every value is calculated by DFT, and not measured, in our plane-wave PAW DFT code. Each is under its method's name: the screened hybrid HSE06; DD-r²SCAN, which is r²SCAN with a share of 1/ε∞ = 0.247 of unscreened exact exchange; the middle-range hybrid HISS; or plain r²SCAN, whose gap is too narrow. The cell has 168 sites, on r²SCAN's lattice, with one mean-value k-point and smooth cutoffs centred on 510 eV (HSE06 and HISS) and 540 eV (DD-r²SCAN and r²SCAN). Each charge's start came from a search of many sites, shapes and spins in r²SCAN and HSE06. HSE06 relaxed those starts. To find two states that a downhill path joins, one charge's structure is then given the other charge and relaxed. Each method relaxed both states at those spins, and followed each along the line through the minima, with closed shells kept unpolarised. Lower electronic states were searched for at both minima's structures, and not at the other points. The points take a looser SCF tolerance than the default, which moved a test's energy by under 0.2 meV. Where the carrier leaves its orbital on the defect, the difference of the two curves is extended as a straight line. Levels have Kumagai and Oba's correction (Phys. Rev. B 89, 195205), and count from that method's own band edges. The ions beyond the cell are added, as a second vibration that a point charge displaces, to the relaxation energies, Huang–Rhys factors, light, barriers and cross-sections. Cross-sections follow Alkauskas, Yan and Van de Walle (Phys. Rev. B 90, 075202), on each method's anharmonic curves. All take HSE06's electron–phonon coupling with the bands within 26 meV of the edge, uncorrected for the cell's charge, and a point charge's Sommerfeld factor at HSE06's harmonic mean mass. That analysis is by our own code. There is no spin–orbit coupling, dispersion term, vibrational entropy or narrowing of the gap by vibrations.", "lab_check": {"result": "This kind missed most of the marks that were set before it was compared with measurements. Only its levels passed. The figures are HSE06's, mostly for Si, Ge and GaN, and no gate oxide or silicon nitride was checked.", "levels": "Passed in HSE06 and DD-r²SCAN, and missed in the other two. 55 of 57 were found, and missed by 0.13 eV on average (10% of the gap), and by up to 0.67. DD-r²SCAN's missed by 0.13, HISS's by 0.18 and r²SCAN's by 0.28. Differences within a host missed by 0.14 eV, which is 90% of their mean size, though those over 0.2 eV had the right sign in 93% of pairs. The only three in oxides (Ga₂O₃ and ZnO) were all about 0.4 eV too shallow (34 to 71% of their depth). HSE06's gaps of GaN and AlN are 8% too narrow, and the other hybrids' 5 to 16% too wide. Oxides' gaps may be further off.", "relaxation_energies": "Missed. 20 were too large by 0.17 eV on average (53% of the measured mean), as an offset and not a factor, and the other hybrids' were larger still. In GaN about 0.07 eV of that comes from how the measured ones are defined. Changes within a host were good to 28%, and those over 0.1 eV had the right sign in 96% of pairs. Ten phonon energies were 37% too low, largely as they leave out the ions beyond the cell.", "light": "Missed. All 16 energies were too low, by 0.45 eV on average (17%; DD-r²SCAN's missed by 12% and HISS's by 11%) and by up to 1.3 in ZnO, though changes over 0.2 eV within a host all had the right sign. Ten widths in GaN were within 11% on average, but their order was unreliable.", "cross_sections": "Missed badly. 30 of 44 got a value. The 16 that release under three times their relaxation energy were off by a median factor of 10, and by up to 10⁵. The other 14 were off by a median factor of about 6,000, and by up to 10¹⁰ or more, nearly all too low, as were all 7 at attractive centres.", "barriers": "Missed. The cross-sections' own had a value for only 11, which missed by 0.02 eV on average, or as much as their size. Of the 16 classical barriers on the curves, 8 were under 0.1 eV, and the rest were 0.12 to 2.3 eV. So a high barrier or a small cross-section here doesn't show that the real capture is slow."}, "known_error": "A random sample, of 69 levels of 25 defects, was repeated in HSE06 in a cell about twice as large, at one k-point. In gaps over 2 eV the levels moved by 0.3% of the gap on average, the relaxation energies by 1.5% of their mean and the barriers by 5% of theirs. In narrower gaps those were 1.3%, 7% and 27%, the last mostly in a few cases. Cross-sections typically moved under twofold, but at worst by over 10⁵ (in Ge). By the later, fuller set of those repeats, about one in nine distances between the minima, and one in seven Huang–Rhys factors, moved by 10% or more. Searching 26 crossings in all coordinates changed their barriers by about 20% of their mean, and lowered 5 by over 0.1 eV. In a small cell, VASP's HSE06 repeated 172 sums of the two relaxation energies to 0.3% of their mean in the wider gaps, and to 0.5% in the narrower. In one more it ended in another electronic state, and was 55% higher. A barrier that rests on an extended curve is rough. Searching 47 defects again, with three times the random moves, found a state that was over 0.1 eV lower at 5 of their 154 stable charges (3%), all in oxides.", "definitions": "Q is the mass-weighted distance along the straight line from the higher charge's minimum (x = 0) to the lower's (x = 1). A charge's relaxation energy is its energy at the other's structure above its own minimum. Its phonon energy is from the cell's curvature along Q about that minimum, and its Huang–Rhys factor counts the phonons in its relaxation. A barrier on the curves is the least classical energy at which the two states meet, with the carrier at its band's edge. Tunnelling or a crossing off the line can make a real activation energy far lower, and a repulsive centre's field adds to it. Marcus's is (released − λ)²/4λ, for the mean relaxation energy λ, where the two are within twofold. A capture is inverted if it releases more than the final charge's relaxation energy. Light's energies are vertical ones, between the level and that band's edge. They're given where they lie in the gap and both charges keep the carrier on the defect, and don't show that it glows. A width is at half height, for a Gaussian. It takes one vibration along the line for all those in the cell, and so is narrower than they would give wherever soft and stiff ones both take part. A cross-section is for direct capture by many phonons alone, into one final structure, and is the coefficient over √(3kT/m), with the density-of-states mass. It leaves out capture through excited or hydrogen-like states, other vibrations, Auger capture and light, so a real one can be far larger. The carrier is taken to be in its band, though many oxides trap holes by themselves. A host's atom between the sites, with an empty site beside it, has sometimes just swung aside by about 1 Å, with its bonds whole. A small v is a vacancy.", "notes_with_values_in_HSE06_unless_they_name_another_method": ["Some of these results are doubtful; see the notes after them."], "band_gap_eV": {"HSE06": 3.02, "DD-r²SCAN": 4.08, "HISS": 4.04, "r²SCAN": 1.79}, "level_above_valence_band_eV": {"HSE06": 1.27, "DD-r²SCAN": 1.85, "HISS": 1.77, "r²SCAN": 0.43}, "distance_between_the_minima_u½Å": {"HSE06": 3.18, "DD-r²SCAN": 3.33, "HISS": 3.4, "r²SCAN": 2.98}, "longest_move_of_an_atom_Å": {"HSE06": 0.14, "DD-r²SCAN": 0.15, "HISS": 0.16, "r²SCAN": 0.13}, "part_of_each_relaxation_energy_from_ions_beyond_the_cell_eV": 0.26, "states": [{"charge": 2, "net_spin_μB": 1, "structure_in_HSE06": "One P lies 0.78 Å from a 4-fold site of O, with 1 O at 1.61 Å, 1 Zn at 2.30 Å and 2 Ga at 2.32 Å.", "relaxation_energy_eV": {"HSE06": 0.93, "DD-r²SCAN": 0.99, "HISS": 1.04, "r²SCAN": 0.75}, "phonon_energy_meV": {"HSE06": 24, "DD-r²SCAN": 24, "HISS": 24, "r²SCAN": 23}, "Huang_Rhys_factor": {"HSE06": 32.0, "DD-r²SCAN": 35.0, "HISS": 36.0, "r²SCAN": 25.0}}, {"charge": 1, "net_spin_μB": 0, "structure_in_HSE06": "One P lies 0.79 Å from a 4-fold site of O, with 1 O at 1.68 Å, 1 Zn at 2.16 Å and 2 Ga at 2.28 Å. Of the host's other atoms, these have drawn apart: Zn–O from 1.98 to 2.63 Å.", "relaxation_energy_eV": {"HSE06": 1.02, "DD-r²SCAN": 1.09, "HISS": 1.15, "r²SCAN": 0.88}, "phonon_energy_meV": {"HSE06": 25, "DD-r²SCAN": 25, "HISS": 26, "r²SCAN": 24}, "Huang_Rhys_factor": {"HSE06": 34.0, "DD-r²SCAN": 36.0, "HISS": 38.0, "r²SCAN": 29.0}}], "electron_capture": {"reaction": "P_O(+2) + e⁻ → P_O(+1)", "centre": "attractive", "energy_released_eV": {"HSE06": 1.75, "DD-r²SCAN": 2.24, "HISS": 2.27, "r²SCAN": 1.36}, "barrier_on_the_curves_eV": {"r²SCAN": 0.06}, "Marcus's_barrier_eV": {"HSE06": 0.15, "DD-r²SCAN": 0.34, "HISS": 0.32, "r²SCAN": 0.09}, "emitted_light_eV": {"HSE06": 0.72, "DD-r²SCAN": 1.14, "HISS": 1.13, "r²SCAN": 0.47}, "its_width_at_0_K_eV": {"HSE06": 0.46, "DD-r²SCAN": 0.47, "HISS": 0.48}, "absorbed_light_that_frees_the_carrier_eV": {"HSE06": 2.68, "DD-r²SCAN": 3.23, "HISS": 3.31}, "doubts_on_the_cross_section": "An attractive centre often captures much faster through its hydrogen-like states.", "direct_multiphonon_cross_section_at_300_K_cm²": {"HSE06": 1.4e-16, "DD-r²SCAN": 1.8e-18, "HISS": 3.2e-18}, "its_range_among_the_hybrids_in_decades": 1.9, "in_HSE06": {"coupling_eV_per_u½Å": 0.0045, "coupling_taken_at": "P_O(+1)", "Sommerfeld_factor_at_300_K": 14.0, "coefficient_at_300_K_cm³_per_s": 3.4e-09, "cross_section_cm²": {"150 K": 8.4e-17, "450 K": 2.1e-16}, "its_activation_energy_near_300_K_eV": 0.03}}, "hole_capture": {"reaction": "P_O(+1) + h⁺ → P_O(+2)", "centre": "repulsive", "energy_released_eV": {"HSE06": 1.27, "DD-r²SCAN": 1.85, "HISS": 1.77, "r²SCAN": 0.43}, "barrier_on_the_curves_eV": {"HSE06": 0.04, "r²SCAN": 0.04}, "Marcus's_barrier_eV": {"HSE06": 0.02, "DD-r²SCAN": 0.15, "HISS": 0.11, "r²SCAN": 0.05}, "emitted_light_eV": {"HSE06": 0.34, "DD-r²SCAN": 0.85, "HISS": 0.73}, "its_width_at_0_K_eV": {"DD-r²SCAN": 0.43, "HISS": 0.44}, "absorbed_light_that_frees_the_carrier_eV": {"HSE06": 2.3, "DD-r²SCAN": 2.94, "HISS": 2.92, "r²SCAN": 1.32}, "doubts_on_the_cross_section": "With the coupling at P_O(+1) instead, HSE06 gives 1.2e-19 cm².", "direct_multiphonon_cross_section_at_300_K_cm²": {"HSE06": 1.7e-18, "DD-r²SCAN": 1.7e-20, "HISS": 9e-20}, "its_range_among_the_hybrids_in_decades": 2.0, "in_HSE06": {"coupling_eV_per_u½Å": 0.014, "coupling_taken_at": "P_O(+2)", "Sommerfeld_factor_at_300_K": 0.00055, "coefficient_at_300_K_cm³_per_s": 1.4e-11, "cross_section_cm²": {"150 K": 1.3e-19, "450 K": 5.7e-18}, "its_activation_energy_near_300_K_eV": 0.08}}, "agreement_between_methods": {"the_level_lies": {"in the gap's lower half": "HSE06, DD-r²SCAN, HISS and r²SCAN"}, "the_lower_barrier_on_the_curves_is": {"the hole's": "HSE06, DD-r²SCAN and HISS", "neither, within 0.05 eV or both too high": "r²SCAN"}, "the_electron's_capture_is": {"inverted": "HSE06, DD-r²SCAN, HISS and r²SCAN"}, "the_hole's_capture_is": {"inverted": "HSE06, DD-r²SCAN and HISS", "not inverted": "r²SCAN"}, "range_of_λ_among_the_hybrids_as_percent_of_its_mean": 11}, "atoms_in_HSE06": {"orbital_that_takes_the_carrier": "By Löwdin's projections at x = 0.5 and one k-point, which can make like atoms differ, it has 51% on P1 (mostly p), 10% on O1 (mostly p) and 6% on Zn1 (mostly d), and 1% on the half of the atoms that is furthest from the defect.", "bonds_and_near_distances_that_change_most_Å_from_+2_to_+1": ["Zn1–P1 2.302 → 2.164", "Ga1–O6 2.224 → 2.355", "Ga2–O4 2.184 → 2.313", "Ga3–O5 2.439 → 2.311", "In2–O1 2.654 → 2.558", "O1–In1 2.201 → 2.113"], "columns": "atom | place at x = 0, in Å from the defect's middle | move to x = 1, in Å | moments at x = 0 and 1, in μB | Bader charges likewise", "nearest_atoms": ["P1 | 0.00 0.00 0.00 | 0.06 0.05 0.04 | 0.44 0.00 | 0.45 0.07", "O1 | 0.79 0.44 -1.33 | -0.02 0.01 -0.10 | 0.11 0.00 | -1.46 -1.45", "Zn1 | 1.84 1.11 0.83 | -0.09 -0.05 0.10 | 0.13 0.00 | 1.22 1.14", "Ga1 | -2.10 0.93 0.30 | 0.04 -0.06 -0.08 | 0.03 0.00 | 1.79 1.74", "Ga2 | -0.28 -2.28 0.34 | -0.03 0.09 -0.09 | 0.04 0.00 | 1.80 1.74", "O2 | -0.40 -2.17 -1.62 | -0.01 -0.04 -0.07 | 0.04 0.00 | -1.32 -1.33", "O3 | -2.08 0.78 -1.66 | -0.06 0.01 -0.06 | 0.04 0.00 | -1.32 -1.33", "In1 | -0.46 -0.23 -3.01 | -0.02 -0.01 0.03 | 0.01 0.00 | 1.98 1.98", "O4 | -0.35 -2.01 2.51 | -0.01 0.02 0.05 | 0.00 0.00 | -1.33 -1.33", "O5 | 3.17 -0.15 0.65 | 0.04 0.02 0.12 | 0.02 0.00 | -1.31 -1.33", "O6 | -1.93 0.74 2.51 | 0.01 -0.01 0.06 | 0.00 0.00 | -1.33 -1.33", "O7 | 1.48 0.89 2.77 | 0.06 0.02 0.13 | 0.04 0.00 | -1.32 -1.34", "In2 | 3.01 -0.24 -2.60 | -0.06 0.01 0.02 | 0.00 0.00 | 1.97 1.97", "Ga3 | 3.10 -0.16 3.09 | 0.04 0.01 -0.01 | 0.00 0.00 | 1.97 1.98"]}, "curves_in_HSE06": {"columns": "x | Q in u½Å | the cell's energy in eV above its own minimum, of P_O(+2) | of P_O(+1). Brackets mark a point that the curve leaves out, as one charge's electrons are changing their state there or before it, and a dash one that wasn't obtained.", "points": ["-1.96 | -6.21 | 2.584 | –", "-1.43 | -4.54 | 1.396 | (3.842)", "-0.94 | -2.97 | 0.600 | 2.690", "-0.45 | -1.44 | 0.142 | 1.584", "0.00 | 0.00 | 0.000 | 0.764", "0.25 | 0.79 | 0.042 | 0.433", "0.50 | 1.59 | 0.169 | 0.194", "0.75 | 2.38 | 0.378 | 0.049", "1.00 | 3.18 | 0.666 | 0.000", "1.42 | 4.52 | 1.322 | 0.142", "1.87 | 5.94 | (2.110) | 0.603", "2.32 | 7.38 | – | 1.403", "2.80 | 8.88 | – | 2.603"]}, "host_crystal": {"primitive_cell_Å": ["6.6346 0.0248 0.0275", "-1.6479 2.8543 0.0000", "1.6985 0.9806 8.6074"], "supercell_matrix": [[-2, -3, 1], [0, 3, -1], [-1, -3, -1]], "nearest_image_Å": 13.2, "means_over_directions_in_r²SCAN": {"optical_permittivity": 4.05, "static_permittivity": 11.9, "mean_longitudinal_optical_phonon_meV": 70}, "masses_of_one_band_and_valley_in_HSE06": {"electron": {"density_of_states": 0.25, "harmonic_mean": 0.25}, "hole": {"density_of_states": 2.1, "harmonic_mean": 1.7}}}, "notes_on_the_results": {"notes_with_values_in_HSE06_unless_they_name_another_method": ["P_O(+2) is never the lowest charge (a negative U), by at least 1.08 eV: +5 and +1 are equal at 2.35 eV from the valence band's edge, though their lowest states and its own aren't all on one kind of site.", "In r²SCAN an atom ended over 0.25 Å from its start, so the values are for another structure than HSE06's."]}, "run_times": ["HSE06 relaxation and search for lower electronic states in our DFT code, 3 runs (168 atoms): 24 to 28 s each on one H100.", "HSE06 in our DFT code: both charges' relaxations, the points of both curves, and the searches for lower electronic states (168 atoms): 207 s on one H100.", "HSE06 relaxation of the perfect supercell, and band edges in the primitive cell, in our DFT code (168 atoms): 20 s on one H200.", "HSE06 electron–phonon couplings with the band edges in our DFT code (168 atoms): 164 s on one H100.", "DD-r²SCAN in our DFT code: both charges' relaxations, the points of both curves, and the searches for lower electronic states (168 atoms): 274 s on one H100.", "DD-r²SCAN relaxation of the perfect supercell, and band edges in the primitive cell, in our DFT code (168 atoms): 27 s on one H200.", "HISS in our DFT code: both charges' relaxations, the points of both curves, and the searches for lower electronic states (168 atoms): 269 s on one H100.", "HISS relaxation of the perfect supercell, and band edges in the primitive cell, in our DFT code (168 atoms): 41 s on one H200.", "r²SCAN in our DFT code: both charges' relaxations, the points of both curves, and the searches for lower electronic states (168 atoms): 1,094 s on 32 vCPUs (Intel Xeon).", "r²SCAN relaxation of the perfect supercell, and band edges in the primitive cell, in our DFT code (168 atoms): 18 s on 32 vCPUs (AMD EPYC)."]}